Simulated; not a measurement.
{"formula": "Sc6Fe2Bi", "space_group": "Immm", "property": "plasma frequency and Fermi velocity", "method": {"name": "r²SCAN", "program": "The DFT code and BoltzTraP2 26.3.1", "known_error": "In our tests on 28 metals, its plasma frequencies missed the measured ones by 13% in the median and were mostly too high, most of all in the magnets Fe and FeSn, at 1.7 and 2.6 times the measured."}, "notes": ["BoltzTraP2 interpolated the bands from 677 irreducible k-points. The sums over the Fermi surface are at 300 K, without spin–orbit coupling. The plasma frequency is Drude's, unscreened. All electrons are taken to have one mean free path λ, which isn't calculated. Correlations that make electrons heavier are left out.", "These are the figures of the magnetic order that is given, and can change much with that order.", "The remaining notes are on the crystal's structure and ground state.", "r²SCAN puts the magnetic metals Cr, Fe and Co too low in energy beside many of their compounds, so one that has been made can seem unstable, most of all where that element is among its competing phases.", "r²SCAN can give a metal moments that are too large, or that the real one lacks, and can choose the wrong order."], "caution": "The crystal's structure or ground state is in some doubt; see the notes after the results.", "values": {"plasma_frequency_eV": 1.68, "rms_fermi_velocity_1e5_m_per_s": 1.91, "resistivity_times_mean_free_path_1e-16_ohm_m2": 36.8, "lowest_plasma_frequency_eV": 1.28, "highest_plasma_frequency_eV": 2.07, "resistivity_times_mean_free_path_along_best_axis_1e-16_ohm_m2": 23.9, "resistivity_times_mean_free_path_along_worst_axis_1e-16_ohm_m2": 64.8, "spin_polarisation_of_current_percent": 8}, "structure": {"cell": {"a": 8.98, "b": 9.089, "c": 9.448}, "sites": [["Sc", "8l", 0, 0.2008, 0.1876], ["Sc", "8m", 0.2768, 0, 0.2377], ["Sc", "8n", 0.3126, 0.2837, 0], ["Fe", "4e", 0.1211, 0, 0], ["Fe", "4i", 0, 0, 0.3864], ["Bi", "2b", 0, 0.5, 0.5], ["Bi", "2d", 0.5, 0, 0.5]], "relaxed_in": "r²SCAN", "starting_structure": "a calculated one from the Alexandria database"}, "ground_state": {"method": "r²SCAN", "program": "dft", "energy_above_hull_meV_per_atom": 73, "magnetic_order": "ferromagnetic", "kind_of_order_is_decided_in_this_method": false}, "notes_on_the_results": {"notes": ["The plasma frequency is 2.07 eV along c, 1.60 along b and 1.28 along a, with a root mean square of 1.68.", "The resistivity times λ is 23.9 × 10⁻¹⁶ Ω m² along c, 41.3 along b and 64.8 along a, with a harmonic mean of 36.8.", "The mean plasma frequency is 1.24 eV for the majority spin and 1.14 eV for the minority spin, which add in squares. In these sums the two spins have 0.26 and 0.38 states per eV and atom, with root-mean-square velocities of 2.21 and 1.68 × 10⁵ m/s. With one relaxation time, the current's spin polarisation is 8%, in favour of the majority spin.", "The remaining notes are on the crystal's structure and ground state.", "The magnetic order is undecided, since the lowest states are too close to rank with confidence."]}, "run_times": {"this_property": ["r²SCAN single point with band energies, 8 runs (18 atoms, 256 k-points, spin-polarised): from 43 s (bands at 38 k-points) to 3.7 min (bands at 320 k-points) on 16 vCPUs (AMD EPYC), summing to 15 min.", "BoltzTraP2, band interpolation and Boltzmann transport, 4 runs (18 atoms, 22 bands): from 5 s (38 irreducible k-points) to 8 s (677 irreducible k-points) on 4 vCPUs (Intel Xeon), summing to 24 s.", "Together these used 3.9 vCPU-hours."]}}